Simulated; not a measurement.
{"formula": "CaY4Au5", "space_group": "P4/mmm", "property": "relaxed structure and formation energy", "method": {"name": "r²SCAN", "program": "our DFT code", "known_error": "On alloys and other crystals with few anions or none in our tests, it missed measured formation enthalpies by 0.05 eV per atom and volumes by 1.5% on average. Its competing phases and elements may have used any of our builds. Put on one zero, their energies agreed within 0.13 meV per atom in nine of ten, but about one magnetic run in fifty ended in another state."}, "notes": ["A learned potential took the relaxation's first steps, and DFT finished it. No distortion of lower symmetry was looked for, except any that an order of spins or orbitals brings, so the crystal may be unstable against one.", "The values with spin–orbit coupling rest on a further run, with no atom moved. All the others leave it out. In our tests on six compounds, our DFT code and VASP differed by 0.01 eV per atom on average in the coupling's effect on the formation energy.", "The hull is built from a list of measured and predicted phases of these elements, in the same method. Most of those were relaxed by a learned potential and then loosely by DFT, which in a few left the potential's cell as it was.", "In our tests the cohesive energies of 22 transition metals missed by 0.4 eV per atom on average, and a compound carries its elements' errors in proportion.", "The states at the Fermi level are averaged over about 0.1 eV.", "A label such as Y1 counts that element's sites, in the structure's order.", "The formation energy is relative to fcc Ca, hcp Y (ferromagnetic in r²SCAN, unlike the real metal; the moments lower that metal by about 40 meV per Y atom) and fcc Au.", "Our list of phases has no other structure of this formula, so none was compared."], "values": {"formation_energy_eV_per_atom": -0.899, "energy_above_hull_meV_per_atom": 37, "cohesive_energy_eV_per_atom": 4.47, "band_gap_eV": 0.0, "states_at_fermi_level_per_eV_per_atom": 0.55, "unenhanced_sommerfeld_coefficient_mJ_per_K2_per_mol_of_atoms": 1.28, "density_g_per_cm3": 9.88, "volume_Å3_per_atom": 23.21, "magnetic_order": "none", "formation_energy_with_spin_orbit_eV_per_atom": -0.927, "band_gap_with_spin_orbit_eV": 0.0, "states_at_fermi_level_with_spin_orbit_per_eV_per_atom": 0.5, "dimensions_of_bonding": 3, "is_polar": false, "nearest_neighbours_Å": {"Y–Au": 3.03, "Ca–Au": 3.21}, "neighbours": {"Ca": "8 Au at 3.21 Å, 4 Ca at 3.59 Å and 2 Y at 3.62 Å", "Y1": "8 Au (4 at 3.03 and 4 at 3.12 Å), 5 Y (4 at 3.59 and 1 at 3.61 Å) and 1 Ca at 3.62 Å", "Y2": "8 Au (4 at 3.10 and 4 at 3.11 Å) and 6 Y (1 at 3.58, 4 at 3.59 and 1 at 3.61 Å)", "Au1": "8 Y at 3.10 Å and 6 Au at 3.59 Å", "Au2": "4 Y at 3.03 Å, 4 Ca at 3.21 Å and 5 Au (1 at 3.46 and 4 at 3.59 Å)", "Au3": "8 Y (4 at 3.11 and 4 at 3.12 Å) and 6 Au (1 at 3.46 and 5 at 3.59 Å)"}, "lowest_mixture_of_other_formulas": [{"formula": "YAu", "space_group": "Cmcm", "share_of_atoms": 0.8, "formation_energy_eV_per_atom": -0.957, "structure_is_from": "the Materials Project"}, {"formula": "CaAu", "space_group": "P2_1/m", "share_of_atoms": 0.2, "formation_energy_eV_per_atom": -0.853, "structure_is_by_analogy": true}], "energy_above_that_mixture_meV_per_atom": 37}, "structure": {"cell": {"a": 3.585, "c": 18.053}, "sites": [["Ca", "1a", 0, 0, 0], ["Y", "2g", 0, 0, 0.2008], ["Y", "2g", 0, 0, 0.4007], ["Au", "1d", 0.5, 0.5, 0.5], ["Au", "2h", 0.5, 0.5, 0.1093], ["Au", "2h", 0.5, 0.5, 0.3012]], "relaxed_in": "r²SCAN", "before_relaxation": {"source": "a calculated one from the Alexandria database", "space_group": "P4/mmm", "cell": {"a": 3.597, "c": 18.289}, "sites": [["Ca", "1a", 0, 0, 0], ["Y", "2g", 0, 0, 0.2004], ["Y", "2g", 0, 0, 0.4005], ["Au", "1d", 0.5, 0.5, 0.5], ["Au", "2h", 0.5, 0.5, 0.1088], ["Au", "2h", 0.5, 0.5, 0.3015]]}}, "notes_on_the_results": {"notes": ["The relaxed crystal is itself among the listed phases, one from Alexandria.", "No lower state came from starting with parallel or opposed spins."]}, "run_times": {"relaxation_and_ground_state": ["The learned potential PET-MAD, first guess at the structure, which DFT may not use (10 atoms): 15 s on 4 vCPUs (AMD EPYC).", "Our DFT code, r²SCAN single point, 10 runs (10 atoms): from 10 s (144 k-points, light settings) to 27 s (144 k-points, spin-polarised, light settings) on 4 vCPUs (AMD EPYC), summing to 3.1 min.", "Our DFT code, r²SCAN single point, 2 runs (20 atoms, spin-polarised, light settings): 17 s (72 k-points) and 18 s (81 k-points) on 16 vCPUs (AMD EPYC).", "Our DFT code, r²SCAN relaxation (10 atoms, 162 k-points, 4 steps): 11 s on 16 vCPUs (AMD EPYC).", "Our DFT code, r²SCAN single point with band energies (10 atoms, 256 k-points, bands at 124 k-points): 14 s on 16 vCPUs (AMD EPYC).", "Our DFT code, r²SCAN single point with density of states (10 atoms, 98 k-points, 784-point k-mesh for the density of states): 26 s on 4 vCPUs (AMD EPYC).", "Our DFT code, r²SCAN+SOC single point with density of states (10 atoms, 98 k-points, 784-point k-mesh for the density of states): 29 s on 16 vCPUs (AMD EPYC).", "Together these used 39 vCPU-minutes."]}}